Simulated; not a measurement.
{"formula": "Ti3PdIn4", "space_group": "P4/mmm", "property": "Bader charges", "method": {"name": "r²SCAN, with Bader's analysis of the density", "program": "our DFT code", "known_error": "In our tests on over 100 crystals, our DFT code's and VASP's mean charges of an element differed by 0.01 e in the median, and by about 0.3 e at most, in perchlorates, where our DFT code's match a calculation with all the electrons."}, "notes": ["Sites are numbered by element in the order of the structure's list, and are given only where an element's atoms differ by 0.05 e or more.", "A Bader charge is not an oxidation state: in a salt it's usually smaller, and in an alloy it also counts how the atoms share the space.", "Our own script averages the atoms' charges, and gives any maximum of the density on a bond between two like atoms of a non-metal or metalloid to those atoms.", "Electrons between the atoms, as in an electride, count as an atom's unless the density has a maximum there.", "The remaining notes are on the crystal's structure and ground state.", "r²SCAN can give a metal moments that are too large, or that the real one lacks, and can choose the wrong order."], "values": {"mean_charges_e": {"Ti": 0.87, "Pd": -0.6, "In": -0.5}, "charges_of_unlike_sites_e": {"In1": -0.86, "In2": -0.13}, "mean_basin_volumes_Å3": {"Ti": 14.1, "Pd": 18.1, "In": 22.5}}, "structure": {"cell": {"a": 3.04, "c": 16.239}, "sites": [["Ti", "1a", 0, 0, 0], ["Ti", "2g", 0, 0, 0.2605], ["Pd", "1b", 0, 0, 0.5], ["In", "2h", 0.5, 0.5, 0.1299], ["In", "2h", 0.5, 0.5, 0.387]], "relaxed_in": "r²SCAN", "starting_structure": "a calculated one from the Alexandria database"}, "ground_state": {"method": "r²SCAN", "program": "our DFT code", "energy_above_hull_meV_per_atom": 27, "magnetic_order": "antiferromagnetic"}, "run_times": {"this_property": ["Our DFT code, r²SCAN single point with Bader charges (16 atoms, 288 k-points, spin-polarised): 41 s on 16 vCPUs (AMD EPYC)."]}}